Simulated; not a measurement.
{"formula": "GeSe", "space_group": "Pnma", "property": "relaxed structure and ground state", "method": {"name": "PBE", "program": "VASP 6.6.1", "in_general": "The crystal is relaxed with density functional theory in VASP, a plane-wave PAW code, using PBE, a GGA functional, with spin. DFT starts from a learned potential's guess (PET-MAD or PET-OMat) where that lies near the starting structure, and from the starting structure too where the guess goes far. A few collinear magnetic orders are tried wherever a moment survives, and the relaxation keeps the starting symmetry unless such an order lowers it. All this is at 0 K, for perfectly ordered crystals, without zero-point energy, spin–orbit coupling, a Hubbard U or long-range dispersion forces. VASP gives the energies, forces and stresses, and our own optimiser moves the atoms and the cell, with the stress corrected for the finite cutoff."}, "values": {"volume_Å3_per_atom": 24.62, "density_g_per_cm3": 5.11, "formation_energy_eV_per_atom": -0.223, "band_gap_eV": 0.9, "least_direct_gap_eV": 0.97, "magnetic_order": "none"}, "structure": {"cell": {"a": 11.157, "b": 3.876, "c": 4.555}, "sites": [["Ge", "4c", 0.1255, 0.25, 0.1218], ["Se", "4c", 0.3523, 0.25, 0.9998]], "relaxed_in": "PBE", "starting_structure": "a measured one from the Crystallography Open Database", "before_relaxation": {"space_group": "Pnma", "cell": {"a": 10.79, "b": 3.82, "c": 4.38}, "sites": [["Ge", "4c", 0.121, 0.25, 0.106], ["Se", "4c", 0.352, 0.25, 0.997]]}}, "measured": ["Measured at an unlisted temperature: a = 10.790 Å, b = 3.820 Å and c = 4.380 Å (Okazaki, Journal of the Physical Society of Japan 13, 1151, 1958; COD 1528768). The relaxed volume is 9.1% larger. In the measured cell, the relaxed fractional coordinates put every atom within 0.09 Å of its measured place."], "notes_on_the_results": {"notes": ["Relaxed GeSe: space group Pnma, 8 atoms in the primitive cell, 24.62 Å³ per atom, 5.11 g/cm³", "Neighbours: Ge has 3 Se (1 at 2.59 and 2 at 2.60 Å) [GeSe₃ trigonal pyramid]. Se has 3 Ge (1 at 2.59 and 2 at 2.60 Å). The shortest Ge–Ge distance is 3.58 Å.", "The strongest bonds, judged by their lengths, form layers, and the shortest contact between those is Ge–Se at 3.50 Å.", "Formation energy: −0.223 eV per atom, from Ge (space group Fd-3m) and trigonal Se (space group P3_121).", "Magnetism: no moments survive from a start with parallel spins.", "Band gap (PBE): 0.90 eV, indirect, from a point near k = (0, 0, 0.33) to Γ. The least direct gap is 0.97 eV, at Γ. Here k is in the reciprocal axes of the conventional cell."]}, "run_times": {"this_calculation": ["VASP, PBE single point (8 atoms, 24 k-points, spin-polarised, light settings): 26 s on 16 vCPUs (Intel Xeon).", "The learned potential PET-OMat, finite-difference Hessian to precondition DFT's relaxation, 2 runs (8 atoms): 8 to 16 s each on 4 vCPUs (Intel Xeon).", "VASP, PBE relaxation, 2 runs (8 atoms): 89 s (60 k-points, 5 steps) and 98 s (100 k-points, 3 steps) on 16 vCPUs (AMD EPYC).", "VASP, PBE single point with band energies (8 atoms, 100 k-points, bands at 180 k-points): 1.9 min on 16 vCPUs (AMD EPYC).", "Together these used 89 vCPU-minutes."]}}